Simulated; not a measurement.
{"series": "Core levels after adsorption of the compounds M(NMe2)4 on bare CoSi₂(111), ending in a Si–Co–Si trilayer", "what_changes": "the central atom M", "about": "These values are gathered from the members' own records, and the series may have further members that aren't given here. A pair of members is compared in the methods that have both. The methods disagree on it if two put it in opposite orders, each by more than any stated margin, and it's otherwise too close to tell if one is within that margin. Signs are counted likewise. A percentage is null where the mean size is within the margin. Agreement between methods doesn't show that they're right.", "quantities": [{"quantity": "shift of the named atom's line from the free molecule's, in eV", "methods_and_checks": ["Plane-wave PAW DFT in VASP 6.6.1, as the difference of total energies with and without a core hole, corrected on a surface for the hole's periodic images. Each functional takes the same structure, which r²SCAN+rVV10 in our DFT code relaxed, mostly from a learned potential's proposal. Each element's binding energies are tied to one measured line, so the functionals' agreement on their size shows little, and it's their changes between members that test them. The runs have a frozen core, and on our test molecules r²SCAN's 2p shifts of Al, Si, P and S were on average 6 to 7% larger than all-electron PySCF's, by up to 0.6 eV, and some metals' were off by as large a share or more. A small shift whose initial- and final-state parts nearly cancel can be off by a larger one. A member with unlike atoms of an element gives the sort that its note names. Unless the quantity names an element, that atom can be of another element from one member to the next, as the one that binds comes first. Outside metals each face has its own zero, its vacuum level, so a change of binding energy between faces includes that of their potentials, and spectra wouldn't show it as it stands. Members can differ in their site and coverage, and their own records have the known errors."], "members": [{"member": "Ti(NMe2)4", "note": "2p3/2 of Ti in Ti(NMe2)4, bonded to 4 N, and to Co of the surface; counted from free Ti(NMe2)4's Ti bonded to 4 N; its own record has a doubt; its sort is unchecked against measurements. The runs have no spin, and for such a Ti cases with and without spin compare poorly.", "RPBE": -0.13, "PBEsol": 0.07}, {"member": "Zr(NMe2)4", "note": "3d5/2 of Zr in Zr(NMe2)4, bonded to 4 N, and to 3 Co of the surface; counted from free Zr(NMe2)4's Zr bonded to 4 N; its sort is unchecked against measurements", "r²SCAN": 0.57, "RPBE": 0.4, "PBEsol": 0.57}, {"member": "Sn(NMe2)4", "note": "3d5/2 of Sn in Sn(NMe2)4, bonded to 4 N, and to Co and Si of the surface; counted from free Sn(NMe2)4's Sn bonded to 4 N; its own record has a doubt; its sort is unchecked against measurements", "RPBE": -0.23, "PBEsol": -0.16}, {"member": "Hf(NMe2)4", "note": "4f7/2 of Hf in Hf(NMe2)4, bonded to 4 N, and to 3 Co of the surface; counted from free Hf(NMe2)4's Hf bonded to 4 N; its sort is unchecked against measurements", "r²SCAN": 0.9, "RPBE": 0.74, "PBEsol": 0.87}]}, {"quantity": "N 1s binding energy from the Fermi level, in eV", "methods_and_checks": ["Plane-wave PAW DFT in VASP 6.6.1, as the difference of total energies with and without a core hole, corrected on a surface for the hole's periodic images. Each functional takes the same structure, which r²SCAN+rVV10 in our DFT code relaxed, mostly from a learned potential's proposal. Each element's binding energies are tied to one measured line, so the functionals' agreement on their size shows little, and it's their changes between members that test them. The runs have a frozen core, and on our test molecules r²SCAN's 2p shifts of Al, Si, P and S were on average 6 to 7% larger than all-electron PySCF's, by up to 0.6 eV, and some metals' were off by as large a share or more. A small shift whose initial- and final-state parts nearly cancel can be off by a larger one. A member with unlike atoms of an element gives the sort that its note names. Unless the quantity names an element, that atom can be of another element from one member to the next, as the one that binds comes first. Outside metals each face has its own zero, its vacuum level, so a change of binding energy between faces includes that of their potentials, and spectra wouldn't show it as it stands. Members can differ in their site and coverage, and their own records have the known errors."], "members": [{"member": "Ti(NMe2)4", "note": "1s of N in Ti(NMe2)4, bonded to 2 C and Ti, and to Si of the surface; its sort is unchecked against measurements", "r²SCAN": 398.87, "RPBE": 398.91, "PBEsol": 399.07}, {"member": "Zr(NMe2)4", "note": "1s of N in Zr(NMe2)4, bonded to 2 C and Zr, and to Si of the surface; its sort is unchecked against measurements", "r²SCAN": 398.86, "RPBE": 398.9, "PBEsol": 399.06}, {"member": "Sn(NMe2)4", "note": "1s of N in Sn(NMe2)4, bonded to 2 C and Sn, and to Si of the surface; the mean of 2 at 398.51 and 1 at 399.19 in r²SCAN; its own record has a doubt; its sort is unchecked against measurements", "r²SCAN": 398.74, "RPBE": 398.75, "PBEsol": 398.9}, {"member": "Hf(NMe2)4", "note": "1s of N in Hf(NMe2)4, bonded to 2 C and Hf, and to Si of the surface; its sort is unchecked against measurements", "r²SCAN": 398.94, "RPBE": 398.99, "PBEsol": 399.13}], "agreement": {"margin": 0.1, "all methods": {"on_each_member's_sign": {"agree": 4, "disagree": 0}, "on_each_pair's_order": {"agree": 3, "disagree": 0, "too_close_to_tell": 3}}, "RPBE against r²SCAN": {"on_each_member's_sign": {"agree": 4, "disagree": 0}, "on_each_pair's_order": {"agree": 3, "disagree": 0, "too_close_to_tell": 3}, "mean_difference": 0.035, "mean_absolute_difference_as_percent_of_the_mean_size": 0.0, "mean_absolute_difference_in_changes_between_members_as_percent_of_their_mean_size": 19.7}, "PBEsol against r²SCAN": {"on_each_member's_sign": {"agree": 4, "disagree": 0}, "on_each_pair's_order": {"agree": 3, "disagree": 0, "too_close_to_tell": 3}, "mean_difference": 0.187, "mean_absolute_difference_as_percent_of_the_mean_size": 0.0, "mean_absolute_difference_in_changes_between_members_as_percent_of_their_mean_size": 21.3}}}, {"quantity": "C 1s binding energy from the Fermi level, in eV", "methods_and_checks": ["Plane-wave PAW DFT in VASP 6.6.1, as the difference of total energies with and without a core hole, corrected on a surface for the hole's periodic images. Each functional takes the same structure, which r²SCAN+rVV10 in our DFT code relaxed, mostly from a learned potential's proposal. Each element's binding energies are tied to one measured line, so the functionals' agreement on their size shows little, and it's their changes between members that test them. The runs have a frozen core, and on our test molecules r²SCAN's 2p shifts of Al, Si, P and S were on average 6 to 7% larger than all-electron PySCF's, by up to 0.6 eV, and some metals' were off by as large a share or more. A small shift whose initial- and final-state parts nearly cancel can be off by a larger one. A member with unlike atoms of an element gives the sort that its note names. Unless the quantity names an element, that atom can be of another element from one member to the next, as the one that binds comes first. Outside metals each face has its own zero, its vacuum level, so a change of binding energy between faces includes that of their potentials, and spectra wouldn't show it as it stands. Members can differ in their site and coverage, and their own records have the known errors."], "members": [{"member": "Ti(NMe2)4", "note": "1s of C in Ti(NMe2)4, bonded to 3 H and N; its sort is unchecked against measurements", "r²SCAN": 285.38, "RPBE": 285.39, "PBEsol": 285.38}, {"member": "Zr(NMe2)4", "note": "1s of C in Zr(NMe2)4, bonded to 3 H and N; its sort is unchecked against measurements", "r²SCAN": 285.42, "RPBE": 285.42, "PBEsol": 285.41}, {"member": "Sn(NMe2)4", "note": "1s of C in Sn(NMe2)4, bonded to 3 H and N; its own record has a doubt; its sort is unchecked against measurements", "r²SCAN": 285.34, "RPBE": 285.34, "PBEsol": 285.34}, {"member": "Hf(NMe2)4", "note": "1s of C in Hf(NMe2)4, bonded to 3 H and N; its sort is unchecked against measurements", "r²SCAN": 285.42, "RPBE": 285.42, "PBEsol": 285.4}], "agreement": {"margin": 0.1, "all methods": {"on_each_member's_sign": {"agree": 4, "disagree": 0}, "on_each_pair's_order": {"agree": 0, "disagree": 0, "too_close_to_tell": 6}}, "RPBE against r²SCAN": {"on_each_member's_sign": {"agree": 4, "disagree": 0}, "on_each_pair's_order": {"agree": 0, "disagree": 0, "too_close_to_tell": 6}, "mean_difference": 0.0025, "mean_absolute_difference_as_percent_of_the_mean_size": 0.0, "mean_absolute_difference_in_changes_between_members_as_percent_of_their_mean_size": null}, "PBEsol against r²SCAN": {"on_each_member's_sign": {"agree": 4, "disagree": 0}, "on_each_pair's_order": {"agree": 0, "disagree": 0, "too_close_to_tell": 6}, "mean_difference": -0.0075, "mean_absolute_difference_as_percent_of_the_mean_size": 0.0, "mean_absolute_difference_in_changes_between_members_as_percent_of_their_mean_size": null}}}, {"quantity": "shift from the substrate's own line, of a surface atom that the species has changed, in eV", "methods_and_checks": ["Plane-wave PAW DFT in VASP 6.6.1, as the difference of total energies with and without a core hole, corrected on a surface for the hole's periodic images. Each functional takes the same structure, which r²SCAN+rVV10 in our DFT code relaxed, mostly from a learned potential's proposal. Each element's binding energies are tied to one measured line, so the functionals' agreement on their size shows little, and it's their changes between members that test them. The runs have a frozen core, and on our test molecules r²SCAN's 2p shifts of Al, Si, P and S were on average 6 to 7% larger than all-electron PySCF's, by up to 0.6 eV, and some metals' were off by as large a share or more. A small shift whose initial- and final-state parts nearly cancel can be off by a larger one. A member with unlike atoms of an element gives the sort that its note names. Unless the quantity names an element, that atom can be of another element from one member to the next, as the one that binds comes first. Outside metals each face has its own zero, its vacuum level, so a change of binding energy between faces includes that of their potentials, and spectra wouldn't show it as it stands. Members can differ in their site and coverage, and their own records have the known errors."], "members": [{"member": "Ti(NMe2)4", "note": "2p3/2 of surface Co bonded to 7 Si, and to Ti of the species; its sort is unchecked against measurements", "r²SCAN": -0.19, "RPBE": -0.19, "PBEsol": -0.19}, {"member": "Zr(NMe2)4", "note": "2p3/2 of surface Co bonded to 7 Si, and to Zr of the species; its sort is unchecked against measurements", "r²SCAN": -0.16, "RPBE": -0.16, "PBEsol": -0.15}, {"member": "Sn(NMe2)4", "note": "2p3/2 of surface Si bonded to 3 Co and 2 Si, and to N and Sn of the species; its own record has a doubt; its sort is unchecked against measurements", "r²SCAN": 0.12, "RPBE": 0.1, "PBEsol": 0.1}, {"member": "Hf(NMe2)4", "note": "2p3/2 of surface Co bonded to 7 Si, and to Hf of the species; its sort is unchecked against measurements", "r²SCAN": -0.17, "RPBE": -0.16, "PBEsol": -0.16}], "agreement": {"margin": 0.1, "all methods": {"on_each_member's_sign": {"agree": 3, "disagree": 0, "too_close_to_tell": 1}, "on_each_pair's_order": {"agree": 3, "disagree": 0, "too_close_to_tell": 3}}, "RPBE against r²SCAN": {"on_each_member's_sign": {"agree": 3, "disagree": 0, "too_close_to_tell": 1}, "on_each_pair's_order": {"agree": 3, "disagree": 0, "too_close_to_tell": 3}, "mean_difference": -0.0025, "mean_absolute_difference_as_percent_of_the_mean_size": 4.7, "mean_absolute_difference_in_changes_between_members_as_percent_of_their_mean_size": 9.6}, "PBEsol against r²SCAN": {"on_each_member's_sign": {"agree": 3, "disagree": 0, "too_close_to_tell": 1}, "on_each_pair's_order": {"agree": 3, "disagree": 0, "too_close_to_tell": 3}, "mean_difference": 0.0, "mean_absolute_difference_as_percent_of_the_mean_size": 6.3, "mean_absolute_difference_in_changes_between_members_as_percent_of_their_mean_size": 10.6}}}]}